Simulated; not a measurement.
{"formula": "LaSbO4", "space_group": "P2_1/c", "property": "refractive index and optical absorption", "method": {"name": "r²SCAN by independent particles, moved to HSE06's gap, without excitons, local fields, phonons or spin–orbit coupling", "program": "our DFT code", "known_error": "In our tests on 54 crystals with direct gaps over 1.2 eV, it missed the refractive index measured below the gap by 3% on average, while Abbe numbers were about a quarter too high, and absorption near the edge was often only half the measured."}, "notes": ["If p, d or f levels of Sb form a band edge, spin–orbit coupling mixes them, which can brighten a weak or forbidden transition, though not one that parity forbids, and can shrink the spread between polarisations. r²SCAN misplaces the f levels of La, so the transitions from or to them are unreliable.", "The remaining notes are on the crystal's structure and ground state.", "The gap in r²SCAN is typically 20 to 30% too narrow, by our tests."], "caution": "The crystal's structure or ground state is in some doubt; see the notes after the results.", "values": {"refractive_index_at_long_wavelengths": 1.89, "electronic_permittivity": 3.55, "refractive_index_at_589_nm": 1.91, "refractive_index_at_589_nm_by_polarisation": {"along b": 1.9, "at 11° from a": 1.91, "at 30° from c": 1.94}, "birefringence_at_long_wavelengths": 0.035, "birefringence_at_589_nm": 0.036, "abbe_number": 44, "onset_of_direct_absorption_at_1_per_μm_eV": 5.45, "onset_above_band_gap_eV": 0.48, "onset_of_direct_absorption_at_10_per_μm_eV": 5.98, "direct_absorption_at_589_nm_per_μm": 0, "efficiency_of_an_ideal_solar_cell_0.5_μm_thick_by_direct_absorption_percent": 0.0}, "structure": {"cell": {"a": 5.421, "b": 5.095, "c": 13.672, "beta": 109.52}, "sites": [["La", "4e", 0.1553, 0.1994, 0.1638], ["Sb", "4e", 0.4189, 0.2485, 0.4306], ["O", "4e", 0.0877, 0.1244, 0.333], ["O", "4e", 0.2563, 0.5638, 0.4722], ["O", "4e", 0.3632, 0.0714, 0.5552], ["O", "4e", 0.4948, 0.1045, 0.8136]], "relaxed_in": "r²SCAN", "starting_structure": "a calculated one from the Materials Project"}, "ground_state": {"method": "r²SCAN", "program": "our DFT code", "energy_above_hull_meV_per_atom": 0, "magnetic_order": "none"}, "notes_on_the_results": {"notes": ["Every transition is moved up by 1.08 eV, which makes the least direct gap 4.96 eV, as in HSE06. That is also its band gap.", "The transition across r²SCAN's least direct gap, at Γ, is weak: its Kane energy 2|p|²/m is 0.30 eV, as a mean over polarisations. The first transition at that point whose mean Kane energy is 1 eV or more lies 0.48 eV higher.", "Direct absorption that is under 1 per μm, but can still matter in a thick piece, begins at the least direct gap of 4.96 eV.", "Some polarisation reaches 1 per μm at 5.28 eV, and at 5.59 eV all of them do, a spread of 0.31 eV. The first polarisation lies perpendicular to the bc plane and the last at 51° from c, 41° apart.", "Up to 12 eV, the mean ε₂, smoothed, has a peak of 4.7 at 10.0 eV.", "The onsets share the error of HSE06's gap. In our tests on crystals other than halides to which it gave 4 to 6 eV, HSE06 missed 14 measured band gaps by 0.4 eV on average, nearly always too narrow, and 28 edges of absorption by as much, either way.", "The remaining notes are on the crystal's structure and ground state.", "Only estimates put some other structures of this formula higher, so one may still be lower. They rest partly on a stored DFT result in ABINIT's r²SCAN, shifted by a fit to the scale of our DFT code's r²SCAN, and partly on a structure that a learned potential relaxed, and DFT didn't."]}, "run_times": {"this_property": ["Our DFT code, HSE06 single point (24 atoms, 18 k-points): 17 s on 16 vCPUs (AMD EPYC).", "Our DFT code, r²SCAN single point with independent-particle optics, 2 runs (24 atoms, 50 k-points): 36 s (1 k-point for the optics, 91 empty bands) and 14 min (123 empty bands) on 4 vCPUs (AMD EPYC).", "Together these used 62 vCPU-minutes."]}}